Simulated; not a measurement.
{"formula": "CaInF5", "space_group": "C2/c", "property": "point defect", "of": {"defect": "Sm on Ca's site"}, "method": {"name": "r²SCAN supercell at one k-point, searched from several starting structures in PBEsol, corrected for its size, and set against HSE06's band edges, with the 4f electrons of Sm held in the core, as many as Sm³⁺ has", "program": "VASP 6.6.1, with our DFT code for the band edges and the permittivity, and pydefect 0.10.1 for the correction", "known_error": "This sort of defect wasn't checked systematically, but donors' levels deeper than 0.1 eV were 0.4 eV from measured ones on average, and anion vacancies' 0.6 eV; any level at which the 4f shell of Sm gains or loses an electron is missing, and so is any charge that needs one; formation energies were 0.5 eV off for Schottky and Frenkel pairs, nearly all in halides, and a like calculation of neutral oxygen vacancies was 0.8 eV off."}, "notes": ["Charges from +1 to −1 were calculated, in a supercell of 70 atoms whose images lie 10.4 Å apart. There, at one mean-value k-point, away from Γ, VASP relaxed twelve defect structures with PBEsol, and then, with r²SCAN, the best at each charge that the defect held. A relaxation stops, often at its first step in the second functional, once it is predicted to gain under 4 meV more in the first or 8 meV in the second, and that gain is counted. One that runs out of steps may have up to 50 meV left. The size correction (after Kumagai and Oba) uses a static permittivity of 4.7 to 9.2 by axis.", "The 4f electrons of Sm are held in the core, so any band edge, level or trapping that they would bring is left out.", "The remaining notes are on the crystal's structure and ground state.", "The gap of a halide in r²SCAN is typically 25 to 35% too narrow, by our tests."], "caution": "Some of these results are doubtful; see the notes after them.", "values": {"host_band_gap_eV": 7.37, "stable_charges": [1, 0, -1], "transition_levels": [{"charges": "+1/0", "above_valence_band_eV": 5.6, "below_conduction_band_eV": 1.77, "kind": "electron localised at the defect"}, {"charges": "0/-1", "above_valence_band_eV": null, "below_conduction_band_eV": null}], "formation_energy_with_fermi_level_at_valence_band_top_eV": {"+1": -4.87, "0": 0.73, "-1": 7.41}, "formation_energy_with_fermi_level_in_mid_gap_eV": -1.19, "growth_for_these_energies": {"favours_the_defect": "most", "chemical_potentials_from_elements_at_0_K_eV": {"Sm": -6.8, "Ca": -5.29}, "in_equilibrium_with": ["the phases into which the crystal would decompose, in its place", "solid CaF₂ from the Materials Project", "solid InF₃ from the Materials Project", "solid InF₂ from Alexandria", "solid SmF₃ from the Materials Project"]}, "unpaired_electrons_outside_4f_shells": {"+1": 0, "0": 1, "-1": 0}, "capture_of_a_carrier": {"charge_before": 0, "captures": "hole", "zero_phonon_line_eV": 5.6, "relaxation_energy_eV": 2.35, "mean_phonon_energy_meV": 42, "huang_rhys_factor": 56.4, "classical_barrier_to_nonradiative_capture_eV": 1.13, "emission_peak_if_radiative_eV": 3.25, "emission_width_at_300_K_eV": 0.9}}, "structure": {"cell": {"a": 9.325, "b": 6.735, "c": 7.945, "beta": 115.2}, "sites": [["Ca", "4e", 0, 0.4613, 0.25], ["In", "4a", 0, 0, 0], ["F", "4e", 0, 0.1044, 0.25], ["F", "8f", 0.0122, 0.3052, 0.9661], ["F", "8f", 0.2397, 0.025, 0.6255]], "relaxed_in": "r²SCAN", "starting_structure": "a calculated one, made by putting other elements into a structure from the Materials Project or the Crystallography Open Database and relaxing it with the learned potential PET-OMat"}, "ground_state": {"method": "r²SCAN", "program": "our DFT code", "energy_above_hull_meV_per_atom": 32, "magnetic_order": "none"}, "notes_on_the_results": {"notes": ["Aligned by the mean electrostatic potential, HSE06's valence-band top lies 1.06 eV below r²SCAN's, and its conduction-band bottom 0.37 eV above r²SCAN's, whose gap is 5.95 eV with the supercell's settings. Unless it is said below, a deep level stays put while those edges move, so its depth changes by that edge's shift.", "At the level (+1/0) the electron is localised on a single In (one with 6 F neighbours). Its energy is taken from the orbital that it fills, in the distorted cell with that orbital empty, since r²SCAN would spread it out, and moves with the conduction-band bottom from r²SCAN to HSE06. The level (0/−1) isn't settled, since if the localised electron comes out too deep, it comes out too near the conduction band. The crossing (+1/−1) doesn't depend on that, and lies 6.14 eV above the valence-band top.", "At a charge of +1, it has 7 F at 2.21 to 2.40 Å, where Ca had 7 F at 2.20 to 2.53 Å. At a charge of −1, it has 7 F at 2.24 to 2.41 Å, where Ca had 7 F at 2.20 to 2.53 Å, and one F atom has moved 2.0 Å off its site. At a charge of 0 the defect has the localised electron. 55% of its orbital is on one In, with 32% in all on four F nearby. The In's 6 bonds to F, of 2.01 to 2.15 Å, lengthen by between 0.12 and 0.25 Å. The In moves 0.31 Å relative to those neighbours.", "The competing phases have Sm only as trivalent, so a real phase with another valence could raise the defect's least cost. These energies put the crystal 32 meV per atom above its competing phases of other formulas, so it is taken as level with them, which narrows the chemical potentials' range or fixes them.", "At a charge of 0 the defect can capture a hole from the valence-band top, which frees 5.60 eV. The atoms then move, by 7.1 amu^½ Å in mass-weighted distance, and give 2.35 eV to phonons, so the emission peaks at 3.25 eV. Of that relaxation, 0.54 eV is the correction for the cell's size, mostly for the ions' polarisation beyond it. The motion and its forces are only those within the cell. By the forces that set off that motion, the phonons' mean energy is 42 meV, and so the Huang–Rhys factor is 56. That makes the band 0.74 eV wide at half its height in the cold, and 0.90 eV at 300 K. The two states' parabolas cross 1.1 eV up, which is the classical barrier to capture without light. Any error in HSE06's gap passes into these energies. Stiff modes rule the phonons' mean energy, so the Huang–Rhys factor is a lower bound. This isn't the light of a transition within Sm's own d or f shells, which wasn't calculated. The hole is taken from its band's edge, though by this method it first traps itself in this crystal, by 1.83 eV, which would lower the zero-phonon line by as much. In our tests in GaN, this method's emission peaks were 0.15 to 0.9 eV too low.", "By this method an electron also traps itself in the perfect crystal, by 0.93 eV, so no more than the rest of its depth binds it to the defect.", "These numbers aren't settled, and are only for information. Counted from the valence-band top, the runs put the level (0/−1) at 6.69 eV.", "F₂ is taken as no richer than at 1000 K and 1 bar, and all else is at 0 K. With the Fermi level less than 4.87 eV above the valence-band top its energy is below zero, so it would form until it had pushed the Fermi level back.", "The charge 0 may not be stable, since its electron moves with a band edge that may lie far beyond HSE06's. Only the nearest neighbours are listed, so longer bonds may be left out. HSE06 often makes so wide a gap too narrow, by a few tenths of an eV or, in the widest, by over 2 eV, so levels may lie further from one edge or both than is given, and one just inside the true gap may be missed. The edges' error also passes into the formation energies of charged states, and of those with a shallow or localised carrier.", "Another form of this crystal is 1 meV per atom lower, so this one may be unstable to a distortion that this supercell can't hold."]}, "run_times": {"this_property": ["Our DFT code, r²SCAN single point (14 atoms, 48 k-points): 11 s on 4 vCPUs (Intel Xeon).", "Our DFT code, HSE06 single point with band energies (14 atoms, 30 k-points, bands at 2 k-points): 34 s on 16 vCPUs (AMD EPYC).", "Our DFT code, r²SCAN single point with band energies (14 atoms, 98 k-points, bands at 4 k-points): 17 s on 4 vCPUs (Intel Xeon).", "Our DFT code, r²SCAN DFPT Γ-point phonons, permittivity and Born charges with their ground state (14 atoms, 48 k-points, further k-points of its own for the field's response): 26 s on 16 vCPUs (AMD EPYC).", "pydefect, finite-size charge corrections, 19 runs: 2 s each on 4 vCPUs (Intel Xeon), summing to 38 s.", "Its runs, timed or not, include those on the perfect crystal, and any on an element, but not those behind its hull of competing phases."]}}